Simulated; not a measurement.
{"formula": "RbCd2InCl6", "space_group": "C2/c", "property": "relaxed structure and formation energy", "method": {"name": "r²SCAN+rVV10", "program": "dft"}, "notes": ["The hull is built from a list of measured and predicted phases of these elements, in the same method. Most of those were relaxed by a learned potential and then loosely by DFT, which in a few left the potential's cell as it was.", "A label such as Cl1 counts that element's sites, in the structure's order.", "The formation energy is relative to bcc Rb, hcp Cd, fcc In and Cl₂ molecules.", "Our list of phases has no other structure of this formula, so none was compared.", "The gap of a halide in r²SCAN+rVV10 is typically 25 to 35% too narrow, by our tests."], "caution": "Some of these results are doubtful; see the notes after them.", "structure": {"cell": {"a": 14.677, "b": 11.117, "c": 7.126, "beta": 96.3}, "sites": [["Rb", "4e", 0, 0.1627, 0.25], ["Cd", "8f", 0.2363, 0.1111, 0.6723], ["In", "4e", 0, 0.5493, 0.25], ["Cl", "8f", 0.1314, 0.3641, 0.0835], ["Cl", "8f", 0.1509, 0.3063, 0.5811], ["Cl", "8f", 0.1436, 0.0338, -0.0452]], "relaxed_in": "r²SCAN+rVV10", "before_relaxation": {"source": "a calculated one from the Alexandria database", "space_group": "C2/c", "cell": {"a": 14.718, "b": 13.002, "c": 7.606, "beta": 102.14}, "sites": [["Rb", "4e", 0, 0.1797, 0.25], ["Cd", "8f", 0.2137, 0.0978, 0.7544], ["In", "4e", 0, 0.5926, 0.25], ["Cl", "8f", 0.1168, 0.3959, 0.1516], ["Cl", "8f", 0.1364, 0.2577, 0.6326], ["Cl", "8f", 0.1385, 0.0345, 0.0128]]}}, "values": {"formation_energy_eV_per_atom": -1.472, "energy_above_hull_meV_per_atom": 78, "cohesive_energy_eV_per_atom": 2.87, "band_gap_eV": 2.84, "gap_is_direct": false, "least_direct_gap_eV": 2.92, "density_g_per_cm3": 3.67, "volume_Å3_per_atom": 28.89, "magnetic_order": "none", "dimensions_of_bonding": 3, "is_polar": false, "nearest_neighbours_Å": {"Cd–Cl": 2.48, "In–Cl": 3.05, "Rb–Cl": 3.26}, "neighbours": {"Rb": "8 Cl (2 at 3.26, 2 at 3.27 and 4 at 3.45 Å)", "Cd": "5 Cl at 2.48 to 2.74 Å", "In": "6 Cl (2 at 3.05, 2 at 3.09 and 2 at 3.14 Å)", "Cl1": "1 Cd at 2.48 Å, 2 In at 3.05 and 3.14 Å and 1 Rb at 3.26 Å", "Cl2": "2 Cd at 2.55 and 2.74 Å (98° apart), 1 In at 3.09 Å and 1 Rb at 3.45 Å", "Cl3": "2 Cd at 2.53 and 2.69 Å (112° apart) and 2 Rb at 3.27 and 3.45 Å"}, "shortest_distances_of_other_pairs_Å": {"In–In": 3.73, "Cd–Cd": 3.99}, "lowest_mixture_of_other_formulas": [{"formula": "CdInCl3", "space_group": "Pnma", "share_of_atoms": 0.5, "formation_energy_eV_per_atom": -1.271, "structure_is_by_analogy": true}, {"formula": "RbCdCl3", "space_group": "Pnma", "share_of_atoms": 0.5, "formation_energy_eV_per_atom": -1.829, "structure_is_from": "the Materials Project"}], "energy_above_that_mixture_meV_per_atom": 78}, "notes_on_the_results": {"notes": ["DFT reaches this structure both by itself and after a learned potential has taken the relaxation's first steps. No distortion of lower symmetry was looked for, except any that an order of spins or orbitals brings, so the crystal may be unstable against one.", "The crystal's relaxation moved far from the starting structure.", "Through its 5 Cl, Cd shares an edge with 1 Cd, and corners with 2 Cd (Cd–Cl–Cd 112°) and 4 In. Through its 6 Cl, In shares edges with 2 In, and corners with 8 Cd. That count leaves out Rb.", "No moments survive from a start with parallel spins.", "The band gap is indirect, from Γ to the zone-boundary point k = (1, 0, 0). The least direct gap lies at a point near k = (0.92, 0.02, 0.15). Here k is in the reciprocal axes of the conventional cell."], "on_the_method": {"known_error": "On compounds with a large volume per atom in our tests, it missed measured formation enthalpies by 0.06 eV per atom and volumes by 1.7% on average. Its competing phases and elements may have used any of our builds. Put on one zero, their energies agreed within 0.13 meV per atom in nine of ten, but about one magnetic run in fifty ended in another state."}}, "run_times": {"relaxation_and_ground_state": ["The learned potential PET-MAD, first guess at the structure, which DFT may not use (20 atoms): 13 s on 4 vCPUs (Intel Xeon).", "r²SCAN+rVV10 single point, 2 runs (20 atoms, spin-polarised): 12 s (12 k-points) and 14 s (18 k-points) on 16 vCPUs (Intel Xeon).", "r²SCAN+rVV10 relaxation, 4 runs (20 atoms): from 13 s (12 k-points, 2 steps) to 26 s (12 k-points, 9 steps) on 16 vCPUs, summing to 75 s.", "r²SCAN+rVV10 single point with band energies, 3 runs (20 atoms, 16 k-points): from 12 s (bands at 15 k-points) to 23 s (bands at 58 k-points) on 16 vCPUs (Intel Xeon), summing to 55 s.", "Together these used 42 vCPU-minutes."]}}